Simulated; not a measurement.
{"formula": "Y2Ti2Ge2N", "space_group": "I4/mmm", "property": "a calculation that gave no result", "of": {"calculation": "magnetocrystalline anisotropy", "settings": {"functional": "r2SCAN", "self-consistent": false}}, "method": {"name": "magnetocrystalline anisotropy, for the crystal as relaxed in r²SCAN", "program": "dft"}, "notes": ["The remaining notes are on the crystal's structure and ground state.", "r²SCAN can give a metal moments that are too large, or that the real one lacks, and can choose the wrong order."], "caution": "The crystal's structure or ground state is in some doubt; see the notes after the results.", "structure": {"cell": {"a": 4.123, "c": 15.04}, "sites": [["Y", "4e", 0, 0, 0.1679], ["Ti", "4c", 0, 0.5, 0], ["Ge", "4e", 0, 0, 0.3726], ["N", "2a", 0, 0, 0]], "relaxed_in": "r²SCAN", "starting_structure": "a calculated one from the Alexandria database"}, "ground_state": {"method": "r²SCAN", "program": "dft", "energy_above_hull_meV_per_atom": 4, "magnetic_order": "ferromagnetic", "kind_of_order_is_decided_in_this_method": false}, "notes_on_the_results": {"notes": ["The anisotropy is not settled, since the spins' response to spin–orbit coupling could not be solved.", "The remaining notes are on the crystal's structure and ground state.", "The magnetic order is undecided, since the lowest states are too close to rank with confidence."]}, "run_times": {"this_calculation": ["r²SCAN single point with force-theorem magnetic anisotropy, stopped by an error, 2 runs (7 atoms, 486 k-points, spin-polarised): 33 to 77 s each on 16 vCPUs (AMD EPYC)."]}}